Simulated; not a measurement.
{"formula": "TmRu2", "space_group": "P6_3/mmc", "property": "magnetic moments under pressure", "method": {"name": "r²SCAN, from cells of slightly less and more volume with the shape and atoms relaxed, at 0 K", "program": "our DFT code", "known_error": "In our tests of r²SCAN on three strongly magnetic metals, the net moment's fall with pressure was within 12% of the measured one in two of them, but three times too small in YFe₂, and in 29 crystals whose d ln m/d ln V was 1 or more, another meta-GGA found no magnetic order in half, and typically differed by a factor of two in the rest; none of those tests used our PAW files with 4f in the core."}, "notes": ["The remaining notes are on the crystal's structure and ground state.", "Tm is calculated as trivalent, with its 4f electrons held in the core, so their moment and levels are left out. Its PAW file is pslibrary's, regenerated with an added f projector that was set by agreement with VASP."], "caution": "The crystal's structure or ground state is in some doubt; see the notes after the results.", "structure": {"cell": {"a": 5.182, "c": 8.835}, "sites": [["Tm", "4f", "1/3", "2/3", 0.0676], ["Ru", "2a", 0, 0, 0], ["Ru", "6h", 0.8289, 0.6578, 0.25]], "relaxed_in": "r²SCAN", "starting_structure": "a calculated one from the Materials Project"}, "values": {"log_moment_slope_with_log_volume": null, "hydrostatic_bulk_modulus_GPa": 187}, "ground_state": {"method": "r²SCAN", "program": "our DFT code", "energy_above_hull_meV_per_atom": 0, "magnetic_order_without_4f_moments": "ferromagnetic", "kind_of_order_is_decided_in_this_method": false}, "notes_on_the_results": {"notes": ["With 2% less and more volume (steps of 0.02 in ln V), and the shape and atoms relaxed, in the same magnetic order, the pressure changes by +3.91 and −3.57 GPa, which is a bulk modulus of 187 GPa. Each 1% of volume changes a by 0.29% and c by 0.42%.", "The moments are lost when squeezed, so no slope is given. From the squeezed cell to the stretched one, the integral of the spin density's size is 0.000, 0.070 and 0.103 μB per atom.", "The remaining notes are on the crystal's structure and ground state.", "Learned potentials relaxed some other structures of this formula and put them higher, and DFT didn't calculate them, so one may still be lower.", "DFT often gives a metal weak moments, outside its 4f shells, that the real one lacks, so this one's may not be real. In the real crystal, ordered 4f spins can induce such weak moments, and set their order."]}, "run_times": {"this_property": ["Our DFT code, r²SCAN relaxation in a fixed cell, 9 runs (12 atoms, 600 k-points, spin-polarised): from 31 s (1 step) to 63 s (3 steps) on 16 vCPUs (AMD EPYC), summing to 6.4 min."]}}